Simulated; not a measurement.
{"formula": "DyCl3", "space_group": "Cmcm", "property": "relaxed structure and formation energy", "method": {"name": "r²SCAN+rVV10", "program": "our DFT code", "known_error": "On layered crystals in our tests, it missed measured formation enthalpies by 0.08 eV per atom and volumes by 1.9% on average. Its competing phases and elements may have used any of our builds. Put on one zero, their energies agreed within 0.13 meV per atom in nine of ten, but about one magnetic run in fifty ended in another state."}, "notes": ["The hull is built from a list of measured and predicted phases of these elements, in the same method. Most of those were relaxed by a learned potential and then loosely by DFT, which in a few left the potential's cell as it was.", "A label such as Cl1 counts that element's sites, in the structure's order.", "Dy is calculated as trivalent, with its 4f electrons held in the core, so their moment and levels are left out. Its PAW file is pslibrary's, regenerated with an added f projector that was set by agreement with VASP.", "Holding 4f in the core leaves false steps in formation energy from one lanthanide to the next. The energy above the hull mostly cancels these steps. A frozen 4f shell overstates the lanthanides' contraction. In our r²SCAN tests against measured cells, insulators' volumes were typically 2% too large with Pr or Nd and 1 to 2% too small with Dy to Tm, against 0.5% too large with Y, La or Lu.", "The gap in r²SCAN+rVV10 is usually too narrow, but the 4f levels that are left out, above all Pr's and Tb's, can really lie inside a wide gap, and make the real one narrower still."], "values": {"formation_energy_eV_per_atom": -2.718, "energy_above_hull_meV_per_atom": 0, "band_gap_eV": 3.97, "gap_is_direct": false, "least_direct_gap_eV": 4.12, "density_g_per_cm3": 4.76, "volume_Å3_per_atom": 23.46, "magnetic_order_without_4f_moments": "none", "dimensions_of_bonding": 2, "is_polar": false, "nearest_neighbours_Å": {"Dy–Cl": 2.65}, "neighbours": {"Dy": "8 Cl (2 at 2.65, 4 at 2.76 and 2 at 2.90 Å)", "Cl1": "2 Dy at 2.65 Å (91° apart)", "Cl2": "3 Dy (2 at 2.76 and 1 at 2.90 Å)"}, "shortest_distances_of_other_pairs_Å": {"Dy–Dy": 3.78}, "lowest_mixture_of_other_formulas": [{"formula": "Dy5Cl11", "space_group": "P2_1/m", "share_of_atoms": 0.8, "formation_energy_eV_per_atom": -2.356, "structure_is_from": "the Materials Project"}, {"formula": "Cl2", "space_group": "Cmce", "share_of_atoms": 0.2, "formation_energy_eV_per_atom": -0.207, "structure_is_from": "the Materials Project"}], "energy_above_that_mixture_meV_per_atom": -792}, "measured": ["Measured at an unlisted temperature: a = 3.816 Å, b = 11.815 Å and c = 8.507 Å (Hake and Urland, Zeitschrift für anorganische und allgemeine Chemie 586, 99, 1990; COD 1534986). The relaxed volume is 2.1% smaller. In the measured cell, the relaxed fractional coordinates put every atom within 0.02 Å of its measured place.", "Measured on DyCl3 (C2/m): density 3.67 g/cm³ (273 K).", "Measured: formation enthalpy -977 kJ/mol, or -2.53 eV/atom (γ, PuBr3 type, 298 K).", "Measured: formation enthalpy -977 kJ/mol (γ, PuBr3 type, 298 K).", "Measured: volume 23.97 Å³/atom (diffraction)."], "structure": {"cell": {"a": 3.781, "b": 11.759, "c": 8.444}, "sites": [["Dy", "4c", 0, 0.2427, 0.25], ["Cl", "4c", 0, 0.5848, 0.25], ["Cl", "8f", 0, 0.1477, 0.5664]], "relaxed_in": "r²SCAN+rVV10", "before_relaxation": {"source": "a measured one from the Crystallography Open Database", "space_group": "Cmcm", "cell": {"a": 3.816, "b": 11.815, "c": 8.507}, "sites": [["Dy", "4c", 0, 0.2432, 0.25], ["Cl", "4c", 0, 0.5864, 0.25], ["Cl", "8f", 0, 0.1479, 0.5665]]}}, "notes_on_the_results": {"notes": ["DFT reaches this structure both by itself and after a learned potential has taken the relaxation's first steps. No distortion of lower symmetry was looked for, except any that an order of spins or orbitals brings, so the crystal may be unstable against one.", "Through its 8 Cl, Dy shares faces with 2 Dy, and edges with 4 Dy.", "The strongest bonds, judged by their lengths, form layers, and the shortest contact between those is Cl–Cl at 3.65 Å.", "The formation energy is relative to hcp Dy (taken without spin, though weak 5d moments would lower that metal by about 20 meV per atom in r²SCAN with 4f frozen) and Cl₂ molecules.", "Another structure of this formula, one built by analogy with a form of TbCl₃, in space group P6_3/m, lies 8 meV per atom above the crystal.", "No moments survive from a start with parallel spins.", "The band gap is indirect, from Γ to the zone-boundary point k = (0, 1, 0). The least direct gap lies at the zone-boundary point k = (0, 1, 0). Here k is in the reciprocal axes of the conventional cell."]}, "run_times": {"relaxation_and_ground_state": ["Our DFT code, r²SCAN+rVV10 single point, 2 runs (8 atoms, spin-polarised): 10 s (48 k-points) and 15 s (40 k-points) on 4 vCPUs (AMD EPYC).", "Our DFT code, r²SCAN+rVV10 relaxation, 4 runs (8 atoms): from 7 s (48 k-points, 2 steps) to 16 s (40 k-points, 9 steps) on 4 vCPUs (AMD EPYC), summing to 41 s.", "Our DFT code, r²SCAN+rVV10 relaxation (8 atoms, 240 k-points, 2 steps): 10 s on 16 vCPUs (AMD EPYC).", "Our DFT code, r²SCAN+rVV10 single point with band energies, 2 runs (8 atoms, 48 k-points): 5 s (bands at 9 k-points) and 9 s (bands at 82 k-points) on 4 vCPUs (AMD EPYC).", "Together these used 8.0 vCPU-minutes."]}}